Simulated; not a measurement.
{"formula": "RbV5Se8", "space_group": "C2/m", "property": "magnetic ground state among collinear orders", "method": {"name": "r²SCAN", "program": "dft", "known_error": "On metals of V to Ni other than oxides and halides in our tests, it told rightly whether a magnet has a net moment or is an antiferromagnet in 82 of 96, made strong magnets' net moments 14% too large on average, and gave moments to 13 of 22 that have no magnetic order. Its competing phases and elements may have used one too. Put on one zero, their energies agreed within 0.13 meV per atom in nine of ten, but about one magnetic run in fifty ended in another state."}, "notes": ["The moments are spins alone, and a site's is that within a sphere whose radius is about 0.4 of its atom's shortest bond.", "A label such as V1 counts that element's sites, in the structure's order.", "The polarisation is averaged over about 0.1 eV.", "r²SCAN can give a metal moments that are too large, or that the real one lacks, and can choose the wrong order.", "r²SCAN's large moments on V made several metals' volumes over 5% too large in our tests."], "caution": "Some of these results are doubtful; see the notes after them.", "structure": {"cell": {"a": 18.589, "b": 3.678, "c": 9.174, "beta": 103.58}, "sites": [["Rb", "2a", 0, 0, 0], ["V", "2d", 0, 0.5, 0.5], ["V", "4i", 0.1517, 0, 0.493], ["V", "4i", 0.206, 0, 0.8373], ["Se", "4i", 0.071, 0, 0.6689], ["Se", "4i", 0.261, 0, 0.3477], ["Se", "4i", 0.3338, 0, 0.0087], ["Se", "4i", 0.4114, 0, 0.6731]], "relaxed_in": "r²SCAN", "starting_structure": "a calculated one from the Materials Project"}, "values": {"magnetic_order": "ferromagnetic", "kind_of_order_is_decided_in_this_method": true, "net_moment_μB_per_formula_unit": 10.0, "magnetisation_T": 0.38, "site_moments_μB": {"V1": 1.83, "V2": 1.83, "V3": 1.93, "Se1": -0.1, "Se2": -0.09, "Se3": -0.09, "Se4": -0.12}, "spin_polarisation_at_fermi_level_percent": 100, "whole_band_gap_of_the_insulating_spin_eV": 1.06, "list_of_orders": [{"order": "parallel spins", "energy_meV_per_magnetic_atom": 0}, {"order": "spins opposed in none of the V2–V3 pairs at 3.08 Å, none of the V1–V2 pairs at 3.38 Å, all of the V3–V3 pairs at 3.56 Å and none of the V2–V2 pairs at 4.06 Å", "energy_meV_per_magnetic_atom": 12.9}, {"order": "spins opposed in none of the V2–V3 pairs at 3.08 Å, none of the V1–V2 pairs at 3.38 Å, none of the V3–V3 pairs at 3.56 Å and all of the V2–V2 pairs at 4.06 Å", "energy_meV_per_magnetic_atom": 14.9}, {"order": "spins opposed in all of the V2–V3 pairs at 3.08 Å, none of the V1–V2 pairs at 3.38 Å, none of the V3–V3 pairs at 3.56 Å and all of the V2–V2 pairs at 4.06 Å", "energy_meV_per_magnetic_atom": 27}]}, "ground_state": {"method": "r²SCAN", "program": "dft", "energy_above_hull_meV_per_atom": 0}, "notes_on_the_results": {"notes": ["By their coarse meshes of k-points, the list's energies can be several meV off.", "This is the lowest state found from 28 collinear starts. The list's distances and energies, per V, are from rougher runs with fewer k-points, on the structure relaxed from parallel spins. With the two compared states relaxed and with the full k-points, the best other state lies 11.6 meV per V higher. The list leaves out further states, from +27 up.", "It is a half-metal, with its gap in the minority spin.", "The ground state's bands, in r²SCAN, touch or overlap only slightly, and that functional can close a real gap."]}}